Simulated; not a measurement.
{"film": "amorphous SiO₂ of ordinary density, built by bond switching", "guest": "In", "method": "Plane-wave PAW DFT in our DFT code, at Γ, in fixed periodic cells with one added atom of the guest. Many starts were proposed by a learned potential, and r²SCAN found every structure here, with a cutoff of 330 eV, coarse grids and a held total spin. Energies are single points at those structures, with a free spin and the program's search for lower electronic states, in r²SCAN, r²SCAN+rVV10 and PBEsol at 570 eV, and in HSE06 and DD-PBE0 at 510 eV. (The cutoffs are smooth, and the program's warnings quote their upper ends, 10% higher.) Another method may prefer another site, spin or path than r²SCAN's. DD-PBE0 is PBE0 with 1/ε∞ of exact exchange, here 0.47. A full shell with a wide gap was tested for a magnetic state only in r²SCAN. There is no spin–orbit coupling, and no thermal or zero-point term. A cell's highest filled and lowest empty Kohn–Sham levels are given where they lie at the guest, shifted for its images, which can put them outside the gap.", "cells": "The film is modelled by 5 periodic cells, with no surface, which were chosen from 12 for a low energy and a wide gap. Each was built from chosen groups, with no dangling bond, by Wooten, Winer and Weaire's bond switching on our own rough springs, at a chosen 2.2 g/cm³, so its chemistry is assumed, and a deposited film has more defects. The learned potential PET-MAD-S 1.6 then relaxed each, with or without a brief anneal, and kept whichever of 50 or more local disturbances lowered it, and r²SCAN+rVV10 relaxed it to zero stress. This record uses 2 of them.", "check_against_measurements": "We found no measured energy of solution or charge level to check these against. Ten ions' bonds in silica, two silicate glasses and As₂Se₃ were a mean of 3.7% from those in X-ray absorption, and mostly too long, which missed our mark of 3%. The measured ions have compensating charges nearby, which these lack, and six are in a glass of another composition.", "known_errors": "Cells scatter by a median 0.14 eV, and in 10 trials another seed's first search moved the stablest energy by a mean of 0.15 eV (each about 6% of a typical one), and at worst by 0.65 eV. In cells four times as large, 9 energies at charge +1 moved by a mean of 0.02 eV (about 1%), 16 at +2 by 0.10 eV (2%), and 10 at higher charges by 0.25 eV (5%), and at worst by 0.53 eV. About a tenth of charged sites have a potential that is centred away from the guest, and can be further off. VASP's r²SCAN, at the same structures, differed from 21 energies of solution by a mean of 0.04 eV (1.5%). A search twice as hard found a site over 0.1 eV lower for 16 of 81 charges, and ended that much higher for 3. Real films have rarer and deeper sites, and other defects, than a few small cells do, and their density may differ.", "film_alone": {"atoms_in_a_cell": {"Si": 36, "O": 72}, "density_g_per_cm3": 2.27, "r²SCAN_permittivity_at_Γ_as_a_median_of_three_cells": {"static": 3.81, "optical": 2.13}, "gap_at_Γ_eV": {"r²SCAN": 6.45, "r²SCAN+rVV10": 6.32, "PBEsol": 5.72, "HSE06": 7.55, "DD-PBE0": 10.63}}, "definitions": "An energy of solution is that of moving one atom from its own crystal (tetragonal In, relaxed in each semilocal method on a dense mesh), or from the vacuum, to the lowest site found in a cell. Any electrons go to or from the middle of that method's gap. A real contact sets another Fermi level, and each eV higher adds the charge × 1 eV, so a negative energy needn't mean that the metal dissolves. A charge is the whole cell's, and needn't be the guest's oxidation state. Its images are corrected by Kumagai and Oba's scheme. Charges from 0 to +3 were tried. A learned potential relaxed over 100 starts in a cell, in its voids and its bonds, and at each charge r²SCAN relaxed the lowest few and some others. The guest replaces no atom, so a slow reaction with the film could end lower. A charge has values only if r²SCAN leaves no loose electron, hole or spin in the film in at least half of the cells, though the film's own bonds may take up or give a pair of electrons. A level under 0 or over the gap lies in a band. Two of the film's atoms count as bonded up to 0.33 Å over their covalent radii's sum, unless both are Si, Ge, B or P and they share two or more N, O or C neighbours. A bond is listed as broken or made only if their distance also changes by over 0.5 Å, and a metal's contacts with metals, Si or Ge aren't listed.", "stablest_charge_at_mid-gap": {"r²SCAN": "+1", "r²SCAN+rVV10": "+1", "PBEsol": "+1", "HSE06": "+1", "DD-PBE0": "+1"}, "its_mean_energy_of_solution_eV": {"from_its_crystal": {"r²SCAN": 0.4, "r²SCAN+rVV10": 0.26, "PBEsol": 0.57}, "from_the_free_atom": {"r²SCAN": -2.0, "r²SCAN+rVV10": -2.38, "PBEsol": -2.15, "HSE06": -2.1, "DD-PBE0": -2.39}}, "references'_moments_μB": {"the_free_atom": 1.0}, "mean_charge_levels_over_the_valence_edge_eV": {"r²SCAN": {"+3/+2": -0.25, "+2/+1": -0.09, "+1/0": 4.94}, "r²SCAN+rVV10": {"+3/+2": -0.24, "+2/+1": -0.06, "+1/0": 4.9}, "PBEsol": {"+3/+2": -0.43, "+2/+1": -0.4, "+1/0": 4.74}, "HSE06": {"+3/+1": 0.61, "+1/0": 5.89}, "DD-PBE0": {"+3/+2": 2.55, "+2/+1": 2.57, "+1/0": 7.74}}, "methods_agree_on": {"the_stablest_charge": true, "the_sign_from_its_crystal": true, "the_sign_from_the_free_atom": true}, "by_charge": {"0": {"mean_from_its_crystal_eV": {"r²SCAN": 2.12, "r²SCAN+rVV10": 2.0, "PBEsol": 2.46}, "mean_from_the_free_atom_eV": {"r²SCAN": -0.28, "r²SCAN+rVV10": -0.64, "PBEsol": -0.27, "HSE06": 0.01, "DD-PBE0": 0.04}, "r²SCAN_lowest_sites": {"cell 1": {"from_its_crystal_eV": 2.04, "film's_bonds_changed": "none", "neighbours_Å": "none (the nearest is O at 3.05)", "guest's_Bader_charge_e": 0.16, "cell's_moment_μB": 1.0, "guest's_Hirshfeld_moment_μB": 0.68, "highest_filled_level": {"over_the_film's_valence_edge_eV": 5.57, "share_on_the_guest": 0.64}, "atoms_within_3.6_Å_of_the_guest_xyz": "O 1.34 -1.89 -1.99; O 2.34 -1.10 1.80; O -1.84 0.02 -2.59; O 0.16 -0.55 3.28; O -2.13 2.75 -0.38"}, "cell 2": {"from_its_crystal_eV": 2.19, "film's_bonds_changed": "none", "neighbours_Å": "none (the nearest is O at 2.99)", "guest's_Bader_charge_e": 0.17, "cell's_moment_μB": 1.0, "guest's_Hirshfeld_moment_μB": 0.68, "highest_filled_level": {"over_the_film's_valence_edge_eV": 5.64, "share_on_the_guest": 0.64}, "lowest_empty_level": {"over_the_film's_valence_edge_eV": 6.3, "share_on_the_guest": 0.6}, "atoms_within_3.6_Å_of_the_guest_xyz": "O -2.45 1.53 0.75; O -0.12 -1.79 2.84; O 2.56 -2.03 -1.24"}}}, "+1": {"mean_from_its_crystal_eV": {"r²SCAN": 0.4, "r²SCAN+rVV10": 0.26, "PBEsol": 0.57}, "mean_from_the_free_atom_eV": {"r²SCAN": -2.0, "r²SCAN+rVV10": -2.38, "PBEsol": -2.15, "HSE06": -2.1, "DD-PBE0": -2.39}, "r²SCAN_lowest_sites": {"cell 1": {"from_its_crystal_eV": 0.39, "charge_correction_in_that_eV": 0.43, "film's_bonds_changed": "none", "neighbours_Å": "none (the nearest is O at 2.86)", "guest's_Bader_charge_e": 0.93, "cell's_moment_μB": 0, "highest_filled_level": {"over_the_film's_valence_edge_eV": -0.45, "share_on_the_guest": 0.61}, "lowest_empty_level": {"over_the_film's_valence_edge_eV": 4.95, "share_on_the_guest": 0.58}, "atoms_within_3.6_Å_of_the_guest_xyz": "O -1.35 2.41 0.72; O 2.13 0.43 -1.89; O 2.24 -1.62 0.94; O -1.45 -1.92 -1.71; O 1.03 -2.51 -1.18; O -0.12 2.77 -1.48; O 2.74 1.86 0.18; Si -1.46 3.20 -0.69"}, "cell 2": {"from_its_crystal_eV": 0.41, "charge_correction_in_that_eV": 0.45, "film's_bonds_changed": "none", "neighbours_Å": "none (the nearest is O at 2.72)", "guest's_Bader_charge_e": 0.93, "cell's_moment_μB": 0, "lowest_empty_level": {"over_the_film's_valence_edge_eV": 4.68, "share_on_the_guest": 0.63}, "atoms_within_3.6_Å_of_the_guest_xyz": "O 0.37 -0.72 2.59; O -1.76 -1.57 1.70; O -0.32 -1.71 -2.43; O 1.41 -2.76 -0.81; O -1.94 2.60 0.53; O 3.05 -0.91 -1.44; Si -1.07 -1.30 3.13"}}}, "+2": {"mean_from_its_crystal_eV": {"r²SCAN": 3.71, "r²SCAN+rVV10": 3.48, "PBEsol": 3.83}, "mean_from_the_free_atom_eV": {"r²SCAN": 1.31, "r²SCAN+rVV10": 0.84, "PBEsol": 1.11, "HSE06": 1.1, "DD-PBE0": 0.35}, "r²SCAN_lowest_sites": {"cell 1": {"from_its_crystal_eV": 3.69, "charge_correction_in_that_eV": 1.65, "film's_bonds_changed": "none", "neighbours_Å": "O 2.23, O 2.26, O 2.27, O 2.42", "guest's_Bader_charge_e": 1.5, "cell's_moment_μB": 1.0, "guest's_Hirshfeld_moment_μB": 0.64, "highest_filled_level": {"over_the_film's_valence_edge_eV": -0.76, "share_on_the_guest": 0.57}, "lowest_empty_level": {"over_the_film's_valence_edge_eV": 0.68, "share_on_the_guest": 0.59}, "atoms_within_3.6_Å_of_the_guest_xyz": "O -0.16 2.19 0.42; O 0.10 0.26 -2.24; O -2.26 -0.11 0.25; O -0.76 -1.85 -1.36; O 1.13 -2.64 0.11; O -1.38 -2.41 0.96; Si -0.43 -2.98 -0.22; Si -0.23 -1.29 -2.79; Si 1.23 2.59 1.28; Si -2.79 -1.63 0.71; O 2.50 2.15 0.41; O 1.23 1.80 2.66; Si -3.25 1.05 -0.46"}, "cell 2": {"from_its_crystal_eV": 3.73, "charge_correction_in_that_eV": 1.71, "film's_bonds_changed": "none", "neighbours_Å": "O 2.26, O 2.35, O 2.42, O 2.55", "guest's_Bader_charge_e": 1.5, "cell's_moment_μB": 1.0, "guest's_Hirshfeld_moment_μB": 0.65, "highest_filled_level": {"over_the_film's_valence_edge_eV": -1.26, "share_on_the_guest": 0.55}, "lowest_empty_level": {"over_the_film's_valence_edge_eV": 0.06, "share_on_the_guest": 0.59}, "atoms_within_3.6_Å_of_the_guest_xyz": "O 0.84 1.11 -1.77; O -2.13 0.09 -0.98; O -0.73 2.10 0.97; O 0.70 -1.25 -2.11; O 2.05 -1.90 -0.03; Si 0.52 0.06 -3.05; O -2.64 -1.49 1.01; Si -3.23 -0.15 0.28; Si 2.04 -2.10 -1.66; Si -1.94 1.86 2.11; O 1.22 3.24 -0.36; Si -2.28 0.78 -2.52; O -3.08 1.13 1.24; O -1.28 0.84 3.16; O -1.05 0.15 -3.39; Si 1.44 2.68 -1.84; Si 0.17 3.49 0.85"}}}, "+3": {"mean_from_its_crystal_eV": {"r²SCAN": 7.18, "r²SCAN+rVV10": 6.89, "PBEsol": 7.12}, "mean_from_the_free_atom_eV": {"r²SCAN": 4.78, "r²SCAN+rVV10": 4.24, "PBEsol": 4.4, "HSE06": 4.24, "DD-PBE0": 3.11}, "r²SCAN_lowest_sites": {"cell 1": {"from_its_crystal_eV": 7.32, "charge_correction_in_that_eV": 3.67, "film's_bonds_changed": "none", "neighbours_Å": "O 2.07, O 2.08, O 2.15, O 2.15, O 2.25", "guest's_Bader_charge_e": 2.07, "cell's_moment_μB": 0, "lowest_empty_level": {"over_the_film's_valence_edge_eV": 0.27, "share_on_the_guest": 0.5}, "atoms_within_3.6_Å_of_the_guest_xyz": "O 0.30 1.73 1.08; O 0.81 -0.15 -1.91; O -1.80 -0.43 1.09; O -0.03 -2.04 -0.68; O -1.77 0.99 -0.97; Si -2.68 0.83 0.41; Si 0.47 -1.77 -2.25; O -0.73 -2.72 1.60; Si 1.80 2.10 1.84; Si 0.24 -3.29 0.45; Si -2.21 -2.07 1.42; Si 0.97 1.15 -3.00; Si -0.93 2.97 1.31; O -2.35 2.20 1.15; O 2.95 1.64 0.83; O -0.49 1.87 -3.03; Si -2.00 1.54 -2.56"}, "cell 2": {"from_its_crystal_eV": 7.04, "charge_correction_in_that_eV": 3.62, "film's_bonds_changed": "none", "neighbours_Å": "O 2.19, O 2.20, O 2.20, O 2.26, O 2.30, O 2.32", "guest's_Bader_charge_e": 2.07, "cell's_moment_μB": 0, "lowest_empty_level": {"over_the_film's_valence_edge_eV": 0.39, "share_on_the_guest": 0.45}, "atoms_within_3.6_Å_of_the_guest_xyz": "O -0.27 -0.10 2.17; O 1.46 1.63 0.26; O 1.75 -1.19 -0.62; O -0.57 -1.97 -0.95; O -2.13 0.51 0.72; O -0.76 2.10 -0.65; Si 0.94 -2.68 -0.57; Si 0.38 2.88 0.27; Si -2.37 1.89 -0.20; Si -1.94 0.25 2.36; O 1.93 0.78 -2.36; Si 2.89 -0.20 -1.47; O 0.71 -3.08 0.97; O -0.17 2.86 1.75; Si 0.70 -0.75 3.42"}}}}, "run_times": ["the guest's starting places, by geometry alone, 2 runs: 35 to 36 s each on 4 vCPUs (Intel Xeon).", "relaxations with a learned potential, and not DFT, 16 runs (109 atoms): 4 to 29 s each on one shared H100.", "relaxations at each charge, in r²SCAN at the searches' cutoff, in our DFT code, 2 runs (109 atoms): 1,608 to 2,595 s each on 8 vCPUs (AMD EPYC 9755).", "single points in r²SCAN, then r²SCAN+rVV10, then PBEsol, with the search for lower states, in our DFT code, 10 runs (108 to 109 atoms): 51 to 383 s each on 8 vCPUs (AMD EPYC, Intel Xeon).", "single points in HSE06, then DD-PBE0, with the search for lower states, in our DFT code, 2 runs (108 atoms): 14 to 21 s each on one H200.", "single points in HSE06, then DD-PBE0, with the search for lower states, in our DFT code, 8 runs (109 atoms): 15 to 33 s each on one H100.", "relaxations of the film with the guest taken out, in r²SCAN at the searches' cutoff, in our DFT code, 2 runs (108 atoms): 141 to 510 s each on 4 vCPUs (Intel Xeon).", "single points in r²SCAN, with the search for lower states, in our DFT code (108 atoms): 91 s on 8 vCPUs (AMD EPYC).", "the free atom in r²SCAN, in our DFT code (1 atoms): 252 s on 8 vCPUs (AMD EPYC).", "the free atom in r²SCAN+rVV10, in our DFT code (1 atoms): 210 s on 8 vCPUs (AMD EPYC).", "the free atom in PBEsol, in our DFT code (1 atoms): 164 s on 8 vCPUs (AMD EPYC).", "the free atom in HSE06, in our DFT code (1 atoms): 143 s on 8 vCPUs (AMD EPYC).", "the free atom in DD-PBE0, in our DFT code (1 atoms): 186 s on 8 vCPUs (AMD EPYC).", "the guest's own crystal, relaxed in r²SCAN, in our DFT code (1 atoms): 46 s on 8 vCPUs (AMD EPYC).", "the guest's own crystal, relaxed in r²SCAN+rVV10, in our DFT code (1 atoms): 32 s on 8 vCPUs (AMD EPYC).", "the guest's own crystal, relaxed in PBEsol, in our DFT code (1 atoms): 26 s on 8 vCPUs (AMD EPYC)."]}